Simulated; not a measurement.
{"formula": "Zn7Sb2O12", "space_group": "C2/c", "property": "orbital make-up of the electronic states", "method": {"name": "r²SCAN, with Löwdin's projections of the states", "program": "our DFT code", "known_error": "In our tests on 61 crystals, our DFT code and VASP agreed within 0.05 eV on a centre and 1 point on a share nine times in ten, but another choice of orbitals often changes a share by 10 to 60% of itself, and typically moves a centre by 0.1 eV, or by 0.3 for an early metal's d and 0.7 for a metal's p."}, "notes": ["Our DFT code projects the states on free atoms' orbitals, made orthogonal by Löwdin's method, and our own script averages over energy, so counts and shares are approximate.", "A shell's centre is the mean energy of the middle 80% of its filled states, over all its element's atoms, and its marks are the means around their 10% and 90% points. Its count includes its share of the bonds, so a formally empty shell has one too.", "What a shell has below the lowest energy that is counted, as in the 2s bands of N, O and F, is left out, so its count can be short.", "In our tests against measurement (in arXiv:1505.05245 and arXiv:2007.11150), r²SCAN put the d states of Zn and Cd 1.6 to 3.2 eV too high.", "Energies are from the valence-band top, and states are counted down to −12 eV, or −17 for Zn 3d and Sb 5s. A shell may have gaps between its marks, so its centre is a mean and needn't be a level. Weight in a distant band can pull a mark far out, and the centre too.", "The shares of the highest filled and the lowest empty state are means over any states that are degenerate with them. Those within 0.3 eV can differ, since a flatter band nearby can outweigh that state.", "These states are calculated without spin–orbit coupling, which would split Sb 5p.", "The remaining notes are on the crystal's structure and ground state.", "The gap of an oxide of Zn, Cd, In or tetravalent Sn in r²SCAN is often half the real one."], "caution": "Some of these results are doubtful; see the notes after them.", "structure": {"cell": {"a": 8.597, "b": 8.646, "c": 13.388, "beta": 106.89}, "sites": [["Zn", "4a", 0, 0, 0], ["Zn", "4c", 0.25, 0.25, 0], ["Zn", "4e", 0, 0.8556, 0.25], ["Zn", "8f", 0.0758, 0.2365, 0.1612], ["Zn", "8f", 0.155, 0.3562, 0.5769], ["Sb", "8f", 0.1717, 0.4934, 0.3355], ["O", "8f", 0.0183, 0.2301, 0.006], ["O", "8f", 0.073, 0.4946, 0.1754], ["O", "8f", 0.1027, -0.0031, 0.1714], ["O", "8f", 0.1586, 0.265, 0.3273], ["O", "8f", 0.1747, 0.2783, 0.8352], ["O", "8f", 0.2404, 0.4971, 0.4889]], "relaxed_in": "r²SCAN", "starting_structure": "a calculated one from the Materials Project"}, "values": {"filled_shells": {"Zn 3d": {"electrons_per_atom": 9.9, "centre_eV": -4.73, "lower_mark_eV": -5.9, "upper_mark_eV": -2.7}, "Sb 5s": {"electrons_per_atom": 0.7, "centre_eV": -8.97, "lower_mark_eV": -9.4, "upper_mark_eV": -6.6}, "Sb 5p": {"electrons_per_atom": 1.1, "centre_eV": -5.68, "lower_mark_eV": -7.0, "upper_mark_eV": -3.1}, "O 2p": {"electrons_per_atom": 5.2, "centre_eV": -3.43, "lower_mark_eV": -6.5, "upper_mark_eV": -0.9}}, "shares_within_0.3_eV_of_the_valence_band_top_percent": {"O 2p": 76, "Zn 3d": 21, "the rest": 3}, "shares_within_0.3_eV_of_the_conduction_band_bottom_percent": {"Sb 5s": 17, "O 2p": 14, "Zn 3d": 1, "the rest": 68}, "shares_of_the_highest_filled_state_percent": {"O 2p": 77, "Zn 3d": 21, "the rest": 3}, "shares_of_the_lowest_empty_state_percent": {"Sb 5s": 17, "O 2p": 10, "Zn 3d": 1, "the rest": 73}}, "ground_state": {"method": "r²SCAN", "program": "our DFT code", "energy_above_hull_meV_per_atom": 17, "magnetic_order": "none"}, "notes_on_the_results": {"notes": ["The rest of the states lies in shells that aren't named, such as most elements' outer s, or in no orbital, as between the atoms. At the conduction-band bottom it is so large that the named shells are a poor description. Most metals' empty p shells aren't projected on, so their neighbours' counts and shares take in part of that weight.", "The remaining notes are on the crystal's structure and ground state.", "The crystal lies 17 meV per atom above another structure of this formula, in space group Cmme."]}, "run_times": {"this_property": ["Our DFT code, r²SCAN single point with density of states (42 atoms, 75 k-points, 500-point k-mesh for the density of states): 2.0 min on 16 vCPUs (AMD EPYC)."]}}